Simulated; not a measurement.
{"formula": "TeO2", "space_group": "P4_12_12", "property": "the band gap in LAK, TASK, mTASK or HLE17, semilocal stand-ins for a hybrid", "method": {"name": "a meta-GGA made for gaps, starting from the crystal as relaxed in r²SCAN", "program": "VASP 6.6.1", "settings": {"functional": "TASK"}, "run_in": "TASK", "in_general": "Each meta-GGA is self-consistent on the ground state's structure and magnetic order, without spin–orbit coupling. In our tests against measured gaps, mean errors for s–p semiconductors and wide-gap insulators were: TASK +0.1 and −0.5 eV, mTASK +0.4 and +0.5, LAK −0.2 and −2.4, HLE17 −0.3 and −1.7, and r²SCAN −0.6 and −2.5. All were low for oxides with empty d shells, and TASK averaged −0.7 in oxides and fluorides. VASP gives the levels, and our own scripts find the band edges. Any check in GPAW calls Libxc through a wrapper of our own for LAK and HLE17, and makes some of its PAW files afresh."}, "values": {"band_gap_in_TASK_in_eV": 4.08, "excess_of_the_least_direct_gap_over_the_band_gap_in_TASK_in_eV": 0.07}, "structure": {"cell": {"a": 4.845, "c": 7.7}, "sites": [["Te", "4a", 0.0299, 0.0299, 0], ["O", "8b", 0.1392, 0.2618, 0.1841]], "relaxed_in": "r²SCAN", "starting_structure": "a measured one from the Crystallography Open Database"}, "notes_on_the_results": {"notes": ["Band gap in TASK, by VASP, on the structure that r²SCAN gave: 4.08 eV, indirect, from a point near k = (0.33, 0, 0) to a point near k = (0.25, 0.25, 0). The least direct gap is 4.15 eV, at a point near k = (0.23, 0.23, 0). Here k is in the reciprocal axes of the conventional cell.", "Band gap in r²SCAN itself, by our DFT code in the ground state: 3.43 eV, indirect, from a point near k = (0.33, 0, 0) to a point near k = (0.24, 0.24, 0)."]}, "run_times": {"this_calculation": ["VASP, TASK ground state and band-edge search (12 atoms, 75 k-points): 81 s on 16 vCPUs (AMD EPYC)."]}}